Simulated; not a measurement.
{"material": "amorphous Si₇₁Al₂₄Mg₅ oxide", "family": "silicate glasses and oxynitrides", "design": {"base": "Si", "second": "Al", "second_percent": 24, "third": "Mg", "third_percent": 5, "fourth": null, "fourth_percent": 0, "nitrogen": 0}, "nominal_atomic_percent": {"Al": 8.48, "Mg": 1.77, "O": 64.66, "Si": 25.09}, "method": "One cell of this glass, which learned potentials quenched from the melt and DFT then relaxed. One cell's values scatter about the glass's. Springs kept the hot anions from pairing. So fast a quench leaves more disorder than a real glass has, and the composition may really crystallise or unmix. VASP then calculated the cells in r²SCAN+rVV10 at one k-point, without spin. A cell counts as relaxed if no force is over 0.15 eV/Å. A learned potential proposes how the ions follow a strain or a field, and directions in which it slides are pinned. That can leave one cell's modulus a fifth too high. The moduli are Voigt's averages, an upper bound. Neighbours are counted within 1.32 times the cation's usual distance to its three nearest anions, and their means are over the cations. The mean bond length averages each kind of bond's median. The formation energy is from the elements' crystals and molecules, whose runs had their own cutoff and k-meshes, with no correction. The electrons' responses are plain r²SCAN's. The spectrum is of independent electrons on a finer mesh, with the empty bands raised by HSE06's shift. Tauc's line is fitted where α is 30,000 to 200,000 per cm, and no gap is given where it ends well below the cells' lowest transitions. The index is at 633 nm, from ε∞ in a finite field, with that spectrum's dispersion.", "check_against_measurements": {"summary": "Against measurements on dense films and bulk glasses of oxides and oxynitrides, this method's mean error, and its root-mean-square error in a change, were: density 1% low and 5% (45 cases); Young's modulus 18% low and 21% (29 cases); index 1% high and 3% (34 cases); dielectric constant κ 3% low and 37% (76 cases); Tauc gap 13% low and 23% (31 cases, and 1 with no value). Over amorphous materials of all sorts, they were 1% high and 2% for 50 bond lengths, and 1% high and 13% for 53 coordination numbers. No formation energy or thermal conductivity was compared.", "properties": {"density": {"bar": "met", "least_change_taken_as_resolved": "12%"}, "Young's modulus": {"bar": "missed, with an error in a change of 21% (23% among films), against a bar of 11% and 64% for predicting no change", "least_change_taken_as_resolved": "26%"}, "refractive index": {"bar": "missed, with an error in a change of 4.1% among films, against a bar of 3.5% and 19% for predicting no change", "least_change_taken_as_resolved": "7%"}, "dielectric constant κ": {"bar": "missed, with an error in a change of 37% (45% among films), against a bar of 15% and 90% for predicting no change", "least_change_taken_as_resolved": "57%"}, "Tauc gap": {"bar": "missed, with an error in a change of 23%, against a bar of 9% and 39% for predicting no change", "least_change_taken_as_resolved": "26%"}, "mean bond length": {"bar": "missed, with an error in a change of 2.7% among films, against a bar of 2% and 22% for predicting no change", "least_change_taken_as_resolved": "4%"}, "mean coordination number": {"bar": "missed, with an error in a change of 13% (15% among films), against a bar of 10% and 69% for predicting no change", "least_change_taken_as_resolved": "17%"}}}, "atoms_in_the_cell": {"Al": 8, "Mg": 2, "O": 64, "Si": 25}, "density_g_per_cm3": 2.514, "youngs_modulus_gpa": 87.196, "mean_coordination": 4.143, "mean_bond_length_angstrom": 1.7, "formation_energy_ev_per_atom": -3.016, "bulk_modulus_gpa": 53.22, "shear_modulus_gpa": 35.534, "failures": [], "structure_from_the_learned_potential": {"cubic_cell_side_angstrom": 11.007, "positions_angstrom": {"Al": [[9.134, 0.758, 4.287], [1.626, 4.832, 6.763], [3.947, 0.728, 4.843], [6.563, 7.869, 1.682], [8.544, 10.524, 1.098], [0.496, 2.671, 8.896], [6.996, 10.627, 10.02], [9.651, 10.713, 9.471]], "Mg": [[1.101, 2.109, 5.337], [10.516, 10.024, 6.09]], "O": [[10.002, 0.345, 0.189], [4.803, 5.751, 4.734], [5.481, 3.301, 4.76], [7.779, 1.8, 4.511], [3.894, 2.525, 8.774], [3.418, 4.031, 10.903], [7.798, 2.736, 10.856], [3.002, 2.048, 1.481], [9.325, 7.631, 6.533], [3.255, 8.544, 8.971], [0.824, 4.109, 5.19], [5.755, 4.674, 6.962], [9.768, 9.526, 8.087], [7.497, 5.641, 8.876], [2.52, 8.228, 3.044], [8.163, 9.091, 2.139], [0.751, 4.61, 8.517], [5.509, 9.926, 9.647], [9.799, 2.778, 9.068], [7.012, 0.422, 0.69], [1.422, 4.124, 1.53], [10.63, 5.176, 10.959], [7.22, 6.358, 5.492], [1.343, 2.486, 10.419], [9.692, 5.353, 5.267], [8.116, 0.75, 9.103], [1.234, 9.378, 7.295], [0.855, 8.626, 5.101], [1.514, 6.757, 9.952], [5.298, 2.159, 10.941], [3.099, 10.538, 2.063], [7.324, 3.078, 8.249], [9.027, 7.396, 3.955], [10.154, 6.869, 8.939], [8.434, 9.723, 10.505], [0.793, 0.883, 2.101], [0.827, 6.417, 3.839], [2.697, 0.25, 8.432], [10.172, 2.829, 1.151], [9.26, 0.653, 2.447], [6.568, 6.71, 2.942], [10.82, 8.749, 2.762], [7.023, 7.219, 0.139], [7.793, 8.081, 8.687], [5.352, 0.905, 3.881], [5.047, 8.728, 1.868], [3.251, 7.814, 6.146], [6.59, 2.598, 2.302], [1.132, 9.446, 9.916], [10.306, 4.712, 2.799], [5.545, 8.251, 4.821], [3.757, 1.547, 6.345], [3.264, 4.369, 6.307], [5.105, 9.259, 7.204], [1.553, 2.426, 7.415], [10.564, 0.92, 5.293], [9.117, 9.958, 4.518], [5.487, 4.432, 9.569], [2.849, 8.333, 0.563], [2.464, 1.316, 3.998], [1.188, 6.561, 6.819], [0.142, 0.489, 8.723], [3.663, 10.08, 5.092], [5.424, 7.308, 9.057]], "Si": [[1.031, 7.995, 3.585], [1.693, 8.021, 6.418], [6.023, 6.751, 4.434], [1.349, 10.397, 8.607], [4.765, 4.451, 5.701], [3.029, 1.688, 7.728], [4.846, 8.784, 8.723], [4.531, 3.266, 10.041], [2.26, 3.145, 0.554], [8.297, 2.399, 9.33], [2.192, 8.206, 10.141], [6.657, 2.053, 0.799], [3.471, 8.964, 1.917], [8.771, 6.661, 5.362], [6.519, 4.473, 8.333], [6.934, 7.017, 9.567], [2.378, 0.91, 2.422], [10.422, 1.285, 1.43], [0.237, 5.829, 9.558], [9.269, 8.839, 3.35], [4.423, 8.884, 5.779], [10.839, 4.297, 1.32], [10.936, 5.128, 4.248], [6.324, 2.174, 3.904], [9.281, 7.972, 8.122]]}}, "structure_relaxed_by_dft": {"cubic_cell_side_angstrom": 10.955, "positions_angstrom": {"Al": [[9.086, 0.74, 4.284], [1.593, 4.807, 6.743], [3.953, 0.73, 4.826], [6.566, 7.824, 1.672], [8.502, 10.461, 1.098], [0.489, 2.592, 8.848], [6.952, 10.569, 9.974], [9.607, 10.666, 9.432]], "Mg": [[1.092, 2.096, 5.318], [10.469, 9.969, 6.058]], "O": [[9.966, 0.332, 0.186], [4.744, 5.728, 4.688], [5.449, 3.29, 4.733], [7.743, 1.79, 4.515], [3.886, 2.552, 8.739], [3.392, 4.063, 10.862], [7.758, 2.74, 10.782], [2.991, 2.069, 1.491], [9.277, 7.614, 6.491], [3.22, 8.493, 8.899], [0.814, 4.08, 5.169], [5.686, 4.683, 6.931], [9.735, 9.497, 8.051], [7.488, 5.619, 8.791], [2.529, 8.185, 3.024], [8.115, 9.023, 2.125], [0.74, 4.574, 8.469], [5.46, 9.872, 9.616], [9.746, 2.776, 8.99], [6.982, 0.427, 0.687], [1.387, 4.123, 1.539], [10.54, 5.153, 10.904], [7.165, 6.315, 5.47], [1.334, 2.48, 10.375], [9.638, 5.31, 5.277], [8.067, 0.741, 9.057], [1.237, 9.355, 7.257], [0.854, 8.594, 5.071], [1.496, 6.712, 9.922], [5.259, 2.164, 10.906], [3.108, 10.499, 2.055], [7.262, 3.051, 8.17], [8.992, 7.333, 3.929], [10.092, 6.845, 8.897], [8.392, 9.667, 10.455], [0.794, 0.87, 2.118], [0.826, 6.379, 3.823], [2.711, 0.254, 8.422], [10.105, 2.804, 1.161], [9.212, 0.623, 2.445], [6.546, 6.641, 2.908], [10.773, 8.702, 2.729], [7.019, 7.168, 0.133], [7.73, 8.065, 8.62], [5.335, 0.899, 3.83], [5.063, 8.697, 1.858], [3.244, 7.764, 6.108], [6.588, 2.614, 2.293], [1.117, 9.405, 9.882], [10.209, 4.702, 2.795], [5.529, 8.217, 4.768], [3.828, 1.521, 6.344], [3.216, 4.329, 6.271], [5.108, 9.203, 7.162], [1.56, 2.388, 7.369], [10.523, 0.899, 5.276], [9.064, 9.892, 4.502], [5.493, 4.436, 9.548], [2.869, 8.3, 0.548], [2.47, 1.327, 4.002], [1.168, 6.536, 6.802], [0.151, 0.522, 8.696], [3.641, 10.035, 5.068], [5.384, 7.252, 9.023]], "Si": [[1.038, 7.955, 3.559], [1.69, 7.987, 6.392], [5.984, 6.705, 4.393], [1.354, 10.36, 8.578], [4.711, 4.433, 5.663], [3.049, 1.685, 7.699], [4.816, 8.731, 8.677], [4.51, 3.289, 10.013], [2.242, 3.159, 0.562], [8.247, 2.391, 9.257], [2.178, 8.159, 10.094], [6.631, 2.058, 0.794], [3.486, 8.927, 1.904], [8.718, 6.618, 5.345], [6.483, 4.461, 8.275], [6.906, 6.977, 9.51], [2.382, 0.918, 2.425], [10.377, 1.265, 1.434], [0.219, 5.791, 9.507], [9.227, 8.778, 3.331], [4.412, 8.837, 5.741], [10.75, 4.283, 1.319], [10.87, 5.098, 4.236], [6.304, 2.174, 3.882], [9.229, 7.948, 8.079]]}}, "run_times": ["melt and quench on the learned potential PET-MAD-S 1.6 (with VASP's single points, to correct its pressure), 6 runs (99 to 102 atoms): 3,225 to 3,565 s each on 4 vCPUs (Intel Xeon).", "r²SCAN+rVV10 relaxation in VASP, 6 runs (99 to 102 atoms): 324 to 429 s each on 16 vCPUs (AMD EPYC).", "r²SCAN response to a field in VASP, 4 runs (99 to 102 atoms): 1,233 to 1,913 s each on 16 vCPUs (AMD EPYC).", "r²SCAN response to a field in VASP (again, by damped steps, as the Born charges had missed their sum rule), 3 runs (99 to 102 atoms): 1,184 to 1,600 s each on 16 vCPUs (AMD EPYC, Intel Xeon).", "r²SCAN+rVV10 force constants in VASP, 4 runs (99 to 102 atoms): 482 to 623 s each on 16 vCPUs (AMD EPYC).", "r²SCAN+rVV10 elastic constants in VASP, 6 runs (99 to 102 atoms): 667 to 1,170 s each on 16 vCPUs (AMD EPYC).", "HSE06 levels in VASP, 4 runs (99 to 102 atoms): 137 to 887 s each on 16 vCPUs (AMD EPYC).", "r²SCAN optical spectrum in VASP, 4 runs (99 to 102 atoms): 535 to 1,360 s each on 16 vCPUs (AMD EPYC)."]}